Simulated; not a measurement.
{"formula": "RbBF4", "space_group": "Cmcm", "property": "band gap", "method": {"name": "HSE06, without phonons or spin–orbit coupling, but for the values that name the coupling", "program": "dft"}, "notes": ["Coordinates of k are in the reciprocal axes of the conventional cell."], "structure": {"cell": {"a": 7.726, "b": 7.054, "c": 7.932}, "sites": [["Rb", "4c", 0, 0.1825, 0.25], ["B", "4c", 0, 0.6808, 0.25], ["F", "8f", 0, 0.2032, 0.6064], ["F", "8g", 0.1476, 0.5651, 0.25]], "relaxed_in": "r²SCAN", "starting_structure": "a guess, made by putting other elements into another crystal's structure, and relaxing or resizing it with learned potentials"}, "values": {"band_gap_eV": 9.77, "gap_type": "indirect, but nearly direct", "valence_top_at": "zone-boundary point k = (1, 0, 0.5)", "conduction_bottom_at": "Γ", "least_direct_gap_eV": 9.79, "least_direct_gap_at": "Γ", "band_gap_with_spin_orbit_eV": 9.76}, "ground_state": {"method": "r²SCAN", "program": "dft", "energy_above_hull_meV_per_atom": 27, "band_gap_eV": 8.44, "magnetic_order": "none"}, "notes_on_the_results": {"notes": ["The gap with spin–orbit coupling is HSE06's, less the 0.01 eV that the coupling takes from the gap in r²SCAN on this structure.", "The remaining notes are on the crystal's structure and ground state.", "The crystal lies 27 meV per atom above another structure of this formula, a measured one (COD 9012413) in space group Pnma."], "on_the_method": {"known_error": "In our tests on 19 halides to which it gave over 6 eV, HSE06 was 2 eV narrower than the measured gap on average."}}, "run_times": {"this_property": ["HSE06 single point (12 atoms, 32 k-points): 10 s on 16 vCPUs (Intel Xeon).", "r²SCAN+SOC single point with band energies (12 atoms, 48 k-points, with a search for the band edges over many further k-points): 13 s on 16 vCPUs (Intel Xeon).", "Together these used 6.1 vCPU-minutes.", "Of these, the runs added for a study of the band edges with spin–orbit coupling (methods run: r²SCAN+SOC) used 3.5 vCPU-minutes.", "A calculation may also rest on runs that weren't added for it."]}}